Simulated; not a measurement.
{"formula": "CrPd5Se", "space_group": "P4/mmm", "property": "orbital make-up of the electronic states", "method": {"name": "r²SCAN, with Löwdin's projections of the states", "program": "our DFT code", "known_error": "In our tests on 61 crystals, our DFT code and VASP agreed within 0.05 eV on a centre and 1 point on a share nine times in ten, but another choice of orbitals often changes a share by 10 to 60% of itself, and typically moves a centre by 0.1 eV, or by 0.3 for an early metal's d and 0.7 for a metal's p."}, "notes": ["Our DFT code projects the states on free atoms' orbitals, made orthogonal by Löwdin's method, and our own script averages over energy, so counts and shares are approximate.", "A shell's centre is the mean energy of the middle 80% of its filled states, over all its element's atoms, and its marks are the means around their 10% and 90% points. Its count includes its share of the bonds, so a formally empty shell has one too.", "Energies are from the Fermi level, and states are counted down to −12 eV, or −17 for Cr 3d and Se 4p. A shell may have gaps between its marks, so its centre is a mean and needn't be a level. Weight in a distant band can pull a mark far out, and the centre too.", "Densities of states are of both spins, and are converged to about 5%, except beside narrow peaks and in dips. Those at the Fermi level are averaged over about 0.1 eV, so beside a steep edge they take in its tail.", "The rest of the states lies in shells that aren't named, such as most elements' outer s, or in no orbital, as between the atoms. Most metals' empty p shells aren't projected on, so their neighbours' counts and shares take in part of that weight.", "These states are calculated without spin–orbit coupling, which would split Se 4p.", "The remaining notes are on the crystal's structure and ground state.", "r²SCAN can give a metal moments that are too large, or that the real one lacks, and can choose the wrong order."], "values": {"filled_shells": {"Cr 3d": {"electrons_per_atom": 4.8, "centre_eV": -1.55, "lower_mark_eV": -4.1, "upper_mark_eV": -0.2}, "Pd 4d": {"electrons_per_atom": 9.3, "centre_eV": -2.95, "lower_mark_eV": -4.9, "upper_mark_eV": -1.1}, "Se 4p": {"electrons_per_atom": 4.2, "centre_eV": -5.7, "lower_mark_eV": -7.0, "upper_mark_eV": -1.5}}, "states_at_the_fermi_level_per_eV_per_atom": 0.81, "mean_states_per_eV_per_atom_in_ranges_from_the_fermi_level": {"−1.5 to 0 eV": 0.97, "−0.3 to 0 eV": 0.98, "0 to 0.3 eV": 0.69, "0 to 1.5 eV": 0.43}, "shares_at_the_fermi_level_percent": {"Pd 4d": 47, "Cr 3d": 32, "Se 4p": 10, "the rest": 11}, "states_at_the_fermi_level_per_eV_per_atom_of_its_element": {"Cr 3d": 1.84, "Pd 4d": 0.53, "Se 4p": 0.57}}, "structure": {"cell": {"a": 3.96, "c": 7.102}, "sites": [["Cr", "1a", 0, 0, 0], ["Pd", "1c", 0.5, 0.5, 0], ["Pd", "4i", 0, 0.5, 0.2733], ["Se", "1d", 0.5, 0.5, 0.5]], "relaxed_in": "r²SCAN", "starting_structure": "a calculated one from the Alexandria database"}, "ground_state": {"method": "r²SCAN", "program": "our DFT code", "energy_above_hull_meV_per_atom": 45, "magnetic_order": "antiferromagnetic"}, "notes_on_the_results": {"notes": ["Within 1.5 eV of the Fermi level the density of states, per eV and atom and averaged over about 0.1 eV, is highest (1.32) at the lower end of that range. Within 1.5 eV of the Fermi level it is lowest (0.28) at +1.00 eV."]}, "run_times": {"this_property": ["Our DFT code, r²SCAN single point with density of states (14 atoms, 7×7×7 k-mesh, 13×13×13 k-mesh for the density of states, spin-polarised): 68 s on 16 vCPUs (AMD EPYC)."]}}